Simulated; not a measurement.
{"formula": "Mn2AtBr3", "space_group": "P-3m1", "property": "magnetic ordering temperature, exchange couplings and magnons", "method": {"name": "r²SCAN+U+rVV10 (U = 1.7 eV on Mn) fit to collinear orders' energies, with a classical Monte Carlo", "program": "The DFT code and UppASD 6.0.2", "known_error": "On oxides and fluorides with a U it was mostly too low, and came within a quarter of the measured ordering temperature for 7 of 9 in our first test but only 1 of 11 in a second, where it gave 0.1 to 2 times the measured one, and it was far too high for a ferromagnetic iodide."}, "notes": ["These values belong to the calculated collinear order, which may well not be the real one, and another order would have others.", "The couplings are from the energies of collinear orders, with the relaxed crystal held. 19 runs were made, in cells of up to 24 atoms. The k-meshes have 18 to 36 points.", "The Curie–Weiss temperature is much rougher than an ordering temperature, and can have the wrong sign where couplings compete.", "A coupling's neighbours are the number of such pairs that an atom of its first site has, on average.", "With the same couplings, quantum spins S would have mean-field and Curie–Weiss temperatures (S + 1)/S times as large as these classical ones.", "With a U the couplings and magnons may still be too strong. Classical spins order too low, which can hide that in the temperature.", "An element's sites are numbered as they come in the structure.", "The values leave out spin–orbit coupling.", "The remaining notes are on the crystal's structure and ground state.", "Nearly all the compounds of At from which the hull is built are copies of like elements' compounds, so a missing competing phase is likelier than usual.", "Spin–orbit coupling, left out unless a result names it, is strong in At. In our r²SCAN tests it raised four astatides' formation energies by 0.2 eV per At atom, lowered KAtF₄'s by as much, and narrowed the astatides' gaps by up to 0.9 eV.", "In our tests on five chlorides and bromides, the gap in r²SCAN with a U was up to 1.5 eV too narrow.", "With spin–orbit coupling a gap in r²SCAN+U+rVV10 is usually too narrow, so it needn't be nearer the real one than the gap without.", "r²SCAN+U+rVV10 can choose the wrong magnetic order, or give one to a crystal that really has none."], "caution": "Some of these results are doubtful; see the notes after them.", "values": {"neel_temperature_K": null, "mean_field_temperature_K": null, "curie_weiss_temperature_K": 4.1, "model_keeps_the_order": null, "magnon_bandwidth_meV": null, "mean_spins_with_what_they_induce_μB": {"Mn1": 5.0, "Mn2": 5.0}, "chief_couplings": [{"pair": "Mn1–Mn2", "distance_Å": 3.95, "neighbours": 6, "spins": "parallel", "J_meV": 0.65}, {"pair": "Mn1–Mn2", "distance_Å": 7.7, "neighbours": 12, "spins": "opposed", "J_meV": -0.11}, {"pair": "Mn2–Mn2", "distance_Å": 3.95, "neighbours": 4, "spins": "parallel", "J_meV": 0.61}, {"pair": "Mn2–Mn2", "distance_Å": 7.7, "neighbours": 8, "spins": "opposed", "J_meV": -0.06}, {"pair": "Mn2–Mn2", "distance_Å": 7.91, "neighbours": 4, "spins": "parallel", "J_meV": -0.48}, {"pair": "Mn1–Mn1", "distance_Å": 7.91, "neighbours": 6, "spins": "parallel", "J_meV": -0.16}]}, "structure": {"cell": {"a": 7.909, "c": 6.603}, "sites": [["Mn", "1a", 0, 0, 0], ["Mn", "3e", 0.5, 0, 0], ["At", "2d", "1/3", "2/3", 0.2845], ["Br", "6i", 0.1664, 0.8336, 0.7766]], "relaxed_in": "r²SCAN+U+rVV10 (U = 1.7 eV on Mn)", "starting_structure": "a guess, made by putting other elements into another crystal's structure, with its cell estimated from like compounds, by learned potentials and a fit to DFT's volumes"}, "ground_state": {"method": "r²SCAN+U+rVV10", "program": "dft", "energy_above_hull_meV_per_atom": 0, "magnetic_order": "antiferromagnetic"}, "notes_on_the_results": {"notes": ["They are fitted to E = −Σ J e·e over pairs of unit vectors, so a positive J favours parallel spins. There are 11 couplings, out to 7.9 Å, which take in those of longer bonds. Of the couplings, 5 are too small to tell from none, and taken as none. The fit misses the energies by 0.10 meV per spin, where those energies span 2.9 meV per spin. So large a misfit could hide weak couplings that matter, so the results are rough.", "All of one atom's couplings add up to: Mn1 +4.35, Mn2 +2.79 meV. In such a sum each counts as positive where it favours this order. In the model, parallel spins lie 1.1 meV per spin above this order, with the structure held.", "Cooled in UppASD, the model ends in a spiral or canted state, 0.10 meV per spin below this order. That gain is 5.6% of the cooled state's energy. In that state the Mn2–Mn2 pairs at 3.95 Å that are parallel in this order have a mean cosine of +0.75, and the Mn2–Mn2 pairs at 7.91 Å that are parallel in this order have a mean cosine of +0.22. The gain is under twice what the fit misses its own energies by, so it doesn't show which state is really lower.", "In a classical Monte Carlo (UppASD) the cooled state orders at 5.4 K, against 13 K in mean field. Since that state isn't the collinear order that was calculated, neither of its temperatures is given as a value.", "The remaining notes are on the crystal's structure and ground state.", "The ground state's band edges weren't searched for again with spin–orbit coupling, so its gap with that may be too wide."]}, "run_times": {"this_property": ["r²SCAN+U+rVV10 single point, 16 runs (24 atoms, 18 k-points, spin-polarised): 34 s to 2.3 min each on 16 vCPUs (Intel Xeon), summing to 21 min.", "r²SCAN+U+rVV10 single point, 3 runs (12 atoms, 36 k-points, spin-polarised): 76 to 94 s each on 4 vCPUs (Intel Xeon), summing to 4.1 min.", "UppASD, classical Heisenberg Monte Carlo temperature scan with the model's ground state (8 spins and 90 couplings per cell, supercells of some thousands of spins): 36 s on 16 vCPUs (AMD EPYC).", "Together these used 6.0 vCPU-hours."]}}